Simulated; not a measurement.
{"formula": "BaPd5Ga2", "space_group": "Immm", "property": "orbital make-up of the electronic states", "method": {"name": "r²SCAN, with Löwdin's projections of the states", "program": "our DFT code", "known_error": "In our tests on 61 crystals, our DFT code and VASP agreed within 0.05 eV on a centre and 1 point on a share nine times in ten, but another choice of orbitals often changes a share by 10 to 60% of itself, and typically moves a centre by 0.1 eV, or by 0.3 for an early metal's d and 0.7 for a metal's p."}, "notes": ["Our DFT code projects the states on free atoms' orbitals, made orthogonal by Löwdin's method, and our own script averages over energy, so counts and shares are approximate.", "A shell's centre is the mean energy of the middle 80% of its filled states, over all its element's atoms, and its marks are the means around their 10% and 90% points. Its count includes its share of the bonds, so a formally empty shell has one too.", "Energies are from the Fermi level, and states are counted down to −12 eV, or −17 for Ba 5p, Ga 4s and Ga 4p. A shell may have gaps between its marks, so its centre is a mean and needn't be a level. Weight in a distant band can pull a mark far out, and the centre too.", "Densities of states are of both spins, and are converged to about 5%, except beside narrow peaks and in dips. Those at the Fermi level are averaged over about 0.1 eV, so beside a steep edge they take in its tail.", "The rest of the states lies in shells that aren't named, such as most elements' outer s, or in no orbital, as between the atoms. Most metals' empty p shells aren't projected on, so their neighbours' counts and shares take in part of that weight.", "The empty d shell of Ba is projected on for the shares, and not for the counts.", "The d shell of Ba is wide enough to take in part of the neighbours' states, so its weight at the Fermi level can be too high.", "These states are calculated without spin–orbit coupling, which would split Ba 5p."], "structure": {"cell": {"a": 4.039, "b": 7.116, "c": 10.317}, "sites": [["Ba", "2a", 0, 0, 0], ["Pd", "2d", 0.5, 0, 0.5], ["Pd", "8l", 0, 0.1927, 0.3498], ["Ga", "4j", 0.5, 0, 0.2664]], "relaxed_in": "r²SCAN", "starting_structure": "a calculated one from the Alexandria database"}, "values": {"filled_shells": {"Ba 5p": {"electrons_per_atom": 5.9, "centre_eV": -13.55, "lower_mark_eV": -13.8, "upper_mark_eV": -12.5}, "Pd 4d": {"electrons_per_atom": 9.4, "centre_eV": -2.99, "lower_mark_eV": -4.5, "upper_mark_eV": -1.6}, "Ga 4s": {"electrons_per_atom": 1.3, "centre_eV": -6.7, "lower_mark_eV": -8.4, "upper_mark_eV": -1.3}, "Ga 4p": {"electrons_per_atom": 2.1, "centre_eV": -3.52, "lower_mark_eV": -5.7, "upper_mark_eV": -0.8}}, "states_at_the_fermi_level_per_eV_per_atom": 0.27, "mean_states_per_eV_per_atom_in_ranges_from_the_fermi_level": {"−1.5 to 0 eV": 0.39, "−0.3 to 0 eV": 0.24, "0 to 0.3 eV": 0.33, "0 to 1.5 eV": 0.44}, "shares_at_the_fermi_level_percent": {"Pd 4d": 33, "Ga 4p": 31, "Ba 5d": 14, "Ga 4s": 6, "the rest": 16}, "states_at_the_fermi_level_per_eV_per_atom_of_its_element": {"Ba 5d": 0.32, "Pd 4d": 0.14, "Ga 4s": 0.062, "Ga 4p": 0.34}}, "ground_state": {"method": "r²SCAN", "program": "our DFT code", "energy_above_hull_meV_per_atom": 27, "magnetic_order": "none"}, "notes_on_the_results": {"notes": ["Within 1.5 eV of the Fermi level the density of states, per eV and atom and averaged over about 0.1 eV, is highest (0.98) at the lower end of that range. Within 1.5 eV of the Fermi level it is lowest (0.20) at −0.60 eV."]}, "run_times": {"this_property": ["Our DFT code, r²SCAN single point with density of states, 2 runs (8 atoms, 10×10×10 k-mesh, 19×19×19 k-mesh for the density of states): 53 to 61 s each on 16 vCPUs (AMD EPYC).", "Of these, the runs added for the analysis of the shells (methods run: r²SCAN) used 16 vCPU-minutes.", "Of these, the runs added for the analysis of the Fermi level (methods run: r²SCAN) used 14 vCPU-minutes.", "A calculation may also rest on runs that weren't added for it."]}}